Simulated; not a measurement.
{"formula": "Cu11V6O26", "space_group": "P-1", "property": "band gap", "method": {"name": "HSE06, without phonons or spin–orbit coupling", "program": "dft", "known_error": "In our tests on nine magnetic oxides of copper, HSE06's gap was always wider than the measured one, by 1.4 eV on average."}, "notes": ["Whether the gap is direct is judged in the zone of the magnetic cell, which is twice as large as the crystal's primitive cell and folds its bands.", "Excitations within a partly filled d shell can absorb light far below this gap.", "The remaining notes are on the crystal's structure and ground state.", "r²SCAN can choose the wrong magnetic order, or give one to a crystal that really has none."], "caution": "The crystal's structure or ground state is in some doubt; see the notes after the results.", "values": {"band_gap_eV": 3.19, "gap_type": "indirect, but nearly direct", "least_direct_gap_eV": 3.21, "sizes_of_the_largest_moments_within_atomic_spheres_μB": {"Cu": 0.76, "O": 0.16}}, "measured": ["Measured on Cu11V6O26 (P-1): band gap 1.83 eV (film, spectroscopic ellipsometry)."], "structure": {"cell": {"a": 8.044, "b": 8.132, "c": 8.206, "alpha": 106.15, "beta": 107.28, "gamma": 91.01}, "sites": [["Cu", "1a", 0, 0, 0], ["Cu", "2i", 0.1327, 0.7888, 0.2569], ["Cu", "2i", 0.1366, 0.3757, 0.1444], ["Cu", "2i", 0.279, 0.5796, 0.5094], ["Cu", "2i", 0.2796, 0.1625, 0.8571], ["Cu", "2i", 0.4962, 0.2951, 0.6623], ["V", "2i", 0.0775, 0.1908, 0.4385], ["V", "2i", 0.2671, 0.5882, 0.9362], ["V", "2i", 0.4328, 0.0946, 0.2456], ["O", "2i", 0.0249, 1.0039, 0.2494], ["O", "2i", 0.0901, 0.7869, 0.4778], ["O", "2i", 0.1109, 0.3685, 0.3704], ["O", "2i", 0.1142, 0.7271, 0.9933], ["O", "2i", 0.1809, 0.3799, 0.9272], ["O", "2i", 0.2405, 0.1223, 0.0731], ["O", "2i", 0.2603, 0.1851, 0.6112], ["O", "2i", 0.2685, 0.5963, 0.2789], ["O", "2i", 0.284, 0.5727, 0.7359], ["O", "2i", 0.3754, 0.946, 0.3247], ["O", "2i", 0.3924, 0.9595, 0.8196], ["O", "2i", 0.4683, 0.6657, 0.0886], ["O", "2i", 0.4901, 0.2898, 0.4233]], "relaxed_in": "r²SCAN", "starting_structure": "a measured one from the Crystallography Open Database"}, "ground_state": {"method": "r²SCAN", "program": "dft", "energy_above_hull_meV_per_atom": 10, "band_gap_eV": 1.11, "magnetic_order": "antiferromagnetic"}, "notes_on_the_results": {"notes": ["The remaining notes are on the crystal's structure and ground state.", "In rougher runs, whose k-points may differ, another magnetic order has nearly the lowest one's energy, and a gap in r²SCAN that is about 0.3 eV narrower."]}, "run_times": {"this_property": ["HSE06 single point with band energies (86 atoms, 4 k-points, bands at 3 k-points, spin-polarised): 16 min on 32 vCPUs (AMD EPYC)."]}}